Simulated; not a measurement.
{"material": "amorphous SiO₂/largely crystalline HfO₂ with an oxide layer of 50% Ag and 50% Dy", "family": "dipole layers between amorphous silica and largely crystalline hafnia", "design": {"dopant": "Ag", "codopant": "Dy", "share": 50}, "added_cations_1e14_per_cm2": {"Ag": 3.63, "Dy": 3.63}, "method": "Learned potentials made this structure. NEP89 quenched the two films, and PET-MAD relaxed them, and then, with every mass set to 25 u, melted the middle of the stack at 5000 K, held it at 3200 K for 4.5 ps, cooled it to 1400 K in 9 ps and then to 100 K, and relaxed it. r²SCAN in our DFT code at 500 eV (PAW, Γ point, dipole correction) then relaxed it for up to 12 steps, towards 0.12 eV/Å. Atoms tagged 0 stayed where the potentials put them, and those tagged 2 moved as one body. The undoped stacks' and crystalline oxides' values were calculated beforehand in our DFT code, with the same PAW files. A threshold shift is the vacuum step of a blank, which is the same stack with a layer of HfO₂, less this stack's. The learned potential is poor for open 4f shells, so it melted Y in place of Dy, and only the DFT relaxation tells the two apart. There Dy is trivalent, with its 4f electrons held in the core, so their levels are left out of the gap.", "check_against_measurements": "This method missed its check: for six elements, differences between mean shifts were 0.32 V off, where 0.25 was allowed and predicting no change gives 0.44. That supports a large change's direction, and not its size. The other quantities are unchecked. No measured shift was compared for Ag. Measured with Dy alone, in other stacks: about −0.25 V from a 1 nm cap, of which an unknown share reached the interface (Van Elshocht et al., Journal of Vacuum Science and Technology B 27, 209, 2009).", "limits": "There is no silicon channel, gate metal or fixed charge, and the layer was put at the interface by hand. The potentials have no explicit long-range electrostatics. PET-MAD's energies favour large dipoles more than r²SCAN's do, so it probably exaggerates differences between layers. The slab's free faces can set its gap. The melt's height is fixed by an assumed volume for each oxide, which the added thickness mostly repeats.", "note": "This is one small glass. Its step scatters from glass to glass by 0.6 to 1.2 V, depending on the layer, so only the mean of many is a prediction. A state's shares are as our DFT code divides it among the atoms, and another division would give other shares.", "caution": "Some of these results are doubtful; see the notes after them.", "zero_of_the_shifts": "The blank only adds HfO₂ to HfO₂, which should shift nothing, yet its vacuum step lies 0.26 ± 0.05 V from that of the stack with no layer, for an unknown cause. So the zero of these shifts is unsure by about that much, and those from the blank were mostly more negative than the measured ones.", "threshold_shift_of_all_cells_V": {"mean": -0.834, "standard_error": 0.084, "cells": 120, "mean_from_the_stack_with_no_layer": -0.566}, "r2SCAN": {"vacuum_step_hafnia_less_silica_eV": 0.093, "slab_gap_eV": 1.99, "highest_filled_state_shares": {"O": 0.48, "Si": 0.0, "Hf": 0.03, "Ag": 0.49, "Dy": 0.0}, "lowest_empty_state_shares": {"O": 0.43, "Si": 0.07, "Hf": 0.03, "Ag": 0.45, "Dy": 0.02}, "threshold_shift_V": -1.915, "largest_force_left_eV_per_angstrom": 0.1, "dopants": {"Ag": {"effective_coordination_number": 3.41, "oxygen_bond_angstrom": 2.301, "share_of_its_oxygens_on_Si": 0.46, "share_of_its_oxygens_on_Hf": 0.69}, "Dy": {"effective_coordination_number": 4.69, "oxygen_bond_angstrom": 2.196, "share_of_its_oxygens_on_Si": 0.42, "share_of_its_oxygens_on_Hf": 0.63}}, "Si_O_Si_bridges": 41, "oxygens_on_one_Si": 13, "O_O_bonds": 0}, "structure_from_the_learned_potentials": {"cell_angstrom": [10.5, 10.5, 29.0], "elements": "O O Si O O O O O O Si Si Si Si O O Si O Si O O O Si Si O O Si O O Si O O O O Si O Si Si O O Si O O O O O O O O Si O O O Si O O O O Si Si Si Si O Si Si O O O O O Si O O Hf O O Hf O Hf Hf O O O Hf Hf O O Hf O Hf O Hf O O O Hf O Hf O O O O O Hf O O O O O O O O O O O O O O O O Hf O O Hf Hf O O O Hf O O Hf Hf O O O Hf O O Hf Hf O Hf Hf Hf O O O Ag O O Dy Dy Dy O O Ag Ag Dy Ag O", "tags": "1100100101001000111011101110101010011110011010010110010101100001001110102121212121212111222222121111122122221112111121111112112222112222122121221111111111111111", "positions_angstrom": [[4.341, 10.116, 14.19], [4.532, 8.464, 10.056], [0.344, 5.976, 6.32], [9.718, 9.804, 5.509], [4.353, 3.795, 10.839], [4.152, 6.838, 8.007], [7.251, 0.693, 5.393], [8.481, 4.169, 11.499], [0.529, 8.757, 7.628], [7.252, 10.497, 11.449], [0.458, 9.596, 9.0], [3.5, 6.407, 6.58], [3.952, 7.656, 11.384], [6.832, 5.11, 6.87], [0.654, 3.058, 8.052], [5.507, 4.121, 6.739], [7.048, 10.457, 9.848], [9.333, 8.37, 11.265], [7.924, 5.483, 9.296], [6.113, 8.684, 8.013], [1.58, 2.336, 10.547], [5.423, 3.46, 9.789], [9.042, 5.421, 10.524], [4.323, 5.068, 6.123], [0.221, 8.361, 12.087], [1.514, 9.224, 11.639], [3.219, 6.368, 10.841], [5.189, 3.599, 8.247], [0.458, 2.091, 9.336], [5.562, 2.706, 5.867], [8.753, 6.838, 11.304], [8.28, 10.356, 7.596], [7.951, 1.457, 11.928], [6.818, 10.139, 8.28], [4.544, 0.043, 5.477], [2.042, 1.565, 11.992], [4.793, 0.693, 13.087], [4.982, 7.383, 12.623], [9.631, 9.038, 9.803], [5.759, 1.071, 6.03], [3.595, 9.379, 7.627], [7.543, 0.117, 15.28], [5.834, 10.374, 12.132], [9.48, 6.137, 7.25], [1.063, 0.916, 17.943], [8.721, 3.647, 7.6], [3.735, 7.748, 5.618], [1.668, 9.253, 10.017], [0.486, 8.895, 5.993], [9.486, 2.236, 9.989], [0.014, 5.159, 10.041], [1.92, 6.02, 6.798], [4.563, 8.34, 8.431], [1.715, 2.653, 13.131], [1.916, 9.595, 5.549], [6.832, 2.81, 10.048], [0.292, 7.362, 5.424], [8.727, 0.211, 16.355], [8.233, 2.68, 10.886], [8.717, 0.44, 6.125], [3.476, 9.358, 5.999], [0.119, 4.393, 5.842], [10.071, 3.192, 6.836], [2.035, 3.086, 14.721], [9.642, 1.796, 6.123], [0.574, 0.648, 8.624], [2.889, 8.651, 12.202], [1.146, 0.237, 12.122], [3.585, 1.152, 12.042], [8.234, 5.179, 7.737], [8.2, 9.292, 11.948], [5.866, 0.78, 7.626], [6.62, 6.033, 22.08], [1.339, 6.168, 17.642], [4.871, 7.147, 21.789], [8.39, 5.072, 19.344], [6.618, 4.66, 23.552], [5.002, 4.796, 19.378], [1.372, 3.37, 23.18], [3.735, 8.167, 19.238], [3.122, 4.66, 23.551], [1.572, 8.704, 17.768], [8.371, 8.62, 23.176], [6.41, 1.908, 18.288], [1.373, 9.875, 21.594], [9.901, 3.82, 18.422], [7.998, 6.182, 15.73], [7.798, 4.511, 14.798], [3.119, 6.033, 22.078], [3.12, 9.91, 23.552], [10.121, 0.787, 22.076], [10.12, 4.663, 23.553], [3.121, 2.22, 23.607], [6.621, 7.469, 23.605], [1.178, 10.003, 19.37], [1.372, 4.624, 21.596], [0.332, 2.623, 17.126], [10.165, 5.891, 19.985], [4.548, 5.745, 17.675], [3.076, 4.327, 14.616], [2.366, 1.912, 15.746], [8.369, 4.625, 21.597], [8.371, 3.369, 23.18], [1.972, 3.4, 18.162], [10.121, 2.221, 23.604], [3.12, 7.469, 23.603], [4.871, 1.898, 21.79], [10.121, 7.472, 23.604], [9.858, 6.848, 15.536], [9.92, 8.601, 19.238], [6.476, 7.244, 14.99], [8.369, 9.874, 21.592], [6.774, 8.702, 19.168], [10.061, 0.551, 20.028], [6.297, 2.55, 16.432], [3.04, 0.359, 19.826], [8.37, 7.149, 21.789], [3.117, 5.531, 19.93], [6.612, 5.924, 19.989], [10.33, 7.68, 17.486], [5.048, 0.378, 17.945], [6.663, 0.676, 20.02], [4.603, 8.194, 14.656], [6.62, 0.784, 22.08], [4.644, 2.9, 18.842], [9.505, 9.326, 16.605], [10.12, 9.913, 23.546], [1.372, 8.62, 23.176], [4.87, 9.871, 21.595], [1.372, 1.901, 21.789], [8.351, 9.873, 19.533], [1.312, 4.893, 19.27], [4.872, 4.622, 21.594], [6.621, 2.219, 23.606], [6.621, 9.91, 23.551], [4.871, 8.617, 23.178], [4.603, 8.514, 16.62], [8.37, 1.9, 21.788], [3.12, 0.784, 22.08], [3.27, 7.342, 17.507], [1.37, 7.149, 21.788], [4.999, 9.611, 19.495], [10.12, 6.035, 22.08], [4.872, 3.368, 23.178], [5.517, 2.038, 13.594], [8.12, 0.627, 17.871], [0.698, 3.782, 15.412], [6.79, 8.848, 16.828], [2.96, 7.235, 15.251], [9.489, 1.601, 15.927], [1.266, 5.922, 14.786], [7.407, 2.285, 14.69], [1.86, 4.826, 11.165], [1.006, 5.548, 12.819], [7.055, 3.66, 18.988], [4.888, 4.218, 16.041], [6.885, 6.2, 12.785], [3.218, 1.571, 17.805], [4.769, 4.22, 13.105], [8.47, 6.32, 17.71]]}, "structure_after_r2SCAN": {"cell_angstrom": [10.5, 10.5, 29.0], "elements": "O O Si O O O O O O Si Si Si Si O O Si O Si O O O Si Si O O Si O O Si O O O O Si O Si Si O O Si O O O O O O O O Si O O O Si O O O O Si Si Si Si O Si Si O O O O O Si O O Hf O O Hf O Hf Hf O O O Hf Hf O O Hf O Hf O Hf O O O Hf O Hf O O O O O Hf O O O O O O O O O O O O O O O O Hf O O Hf Hf O O O Hf O O Hf Hf O O O Hf O O Hf Hf O Hf Hf Hf O O O Ag O O Dy Dy Dy O O Ag Ag Dy Ag O", "tags": "1100100101001000111011101110101010011110011010010110010101100001001110102121212121212111222222121111122122221112111121111112112222112222122121221111111111111111", "positions_angstrom": [[4.276, 10.484, 14.106], [4.487, 8.495, 10.038], [0.344, 5.976, 6.32], [9.718, 9.804, 5.509], [4.282, 3.918, 10.761], [4.152, 6.838, 8.007], [7.251, 0.693, 5.393], [8.495, 4.165, 11.475], [0.529, 8.757, 7.628], [7.238, 10.548, 11.441], [0.458, 9.596, 9.0], [3.5, 6.407, 6.58], [3.886, 7.75, 11.384], [6.832, 5.11, 6.87], [0.654, 3.058, 8.052], [5.507, 4.121, 6.739], [7.052, 10.468, 9.834], [9.314, 8.42, 11.274], [7.925, 5.491, 9.293], [6.113, 8.684, 8.013], [1.55, 2.399, 10.485], [5.386, 3.496, 9.793], [9.042, 5.459, 10.538], [4.323, 5.068, 6.123], [0.185, 8.531, 12.126], [1.494, 9.361, 11.674], [3.067, 6.482, 10.937], [5.189, 3.599, 8.247], [0.442, 2.099, 9.32], [5.562, 2.706, 5.867], [8.761, 6.894, 11.266], [8.28, 10.356, 7.596], [7.991, 1.481, 11.877], [6.818, 10.139, 8.28], [4.544, 0.043, 5.477], [2.027, 1.738, 11.944], [4.815, 0.976, 12.984], [4.971, 7.54, 12.569], [9.627, 9.059, 9.797], [5.759, 1.071, 6.03], [3.595, 9.379, 7.627], [7.452, 0.69, 15.008], [5.787, 10.533, 12.064], [9.48, 6.137, 7.25], [0.973, 1.378, 17.509], [8.721, 3.647, 7.6], [3.735, 7.748, 5.618], [1.654, 9.306, 10.05], [0.486, 8.895, 5.993], [9.446, 2.232, 9.907], [0.0, 5.168, 10.019], [1.92, 6.02, 6.798], [4.563, 8.34, 8.431], [1.627, 2.946, 12.954], [1.916, 9.595, 5.549], [6.788, 2.835, 10.064], [0.292, 7.362, 5.424], [8.651, 0.773, 16.062], [8.225, 2.698, 10.831], [8.717, 0.44, 6.125], [3.476, 9.358, 5.999], [0.119, 4.393, 5.842], [10.071, 3.192, 6.836], [2.065, 3.479, 14.514], [9.642, 1.796, 6.123], [0.574, 0.648, 8.624], [2.888, 8.804, 12.231], [1.181, 0.386, 12.15], [3.587, 1.417, 11.96], [8.234, 5.179, 7.737], [8.146, 9.316, 11.942], [5.866, 0.78, 7.626], [6.504, 6.758, 21.721], [1.171, 6.638, 17.327], [4.755, 7.871, 21.43], [8.231, 5.675, 19.093], [6.503, 5.385, 23.193], [4.919, 5.406, 19.059], [1.256, 4.094, 22.821], [3.589, 8.842, 19.032], [3.006, 5.385, 23.192], [1.413, 9.179, 17.576], [8.255, 9.344, 22.817], [6.298, 2.588, 17.921], [1.258, 10.6, 21.234], [9.649, 4.36, 18.247], [7.947, 6.774, 15.458], [7.887, 5.137, 14.392], [3.004, 6.758, 21.719], [3.004, 10.635, 23.193], [10.005, 1.511, 21.717], [10.005, 5.388, 23.194], [3.005, 2.944, 23.248], [6.505, 8.194, 23.246], [1.078, 10.593, 19.07], [1.256, 5.349, 21.237], [0.033, 3.068, 17.04], [10.048, 6.592, 19.587], [4.494, 6.318, 17.358], [2.907, 4.84, 14.212], [2.84, 2.359, 15.298], [8.253, 5.349, 21.238], [8.255, 4.094, 22.821], [1.708, 3.856, 17.96], [10.005, 2.946, 23.245], [3.004, 8.194, 23.244], [4.755, 2.623, 21.431], [10.005, 8.197, 23.245], [9.788, 7.467, 15.348], [9.803, 9.266, 19.054], [6.367, 7.8, 14.903], [8.253, 10.599, 21.233], [6.679, 9.414, 18.838], [9.992, 1.277, 19.647], [6.475, 3.342, 16.103], [2.931, 1.029, 19.477], [8.254, 7.874, 21.43], [2.968, 6.21, 19.506], [6.481, 6.621, 19.636], [10.168, 8.188, 17.358], [4.986, 1.035, 17.576], [6.563, 1.385, 19.657], [4.452, 8.557, 14.525], [6.504, 1.508, 21.721], [4.51, 3.576, 18.33], [9.319, 9.87, 16.486], [10.004, 10.637, 23.187], [1.256, 9.344, 22.817], [4.754, 10.596, 21.236], [1.256, 2.626, 21.43], [8.257, 10.584, 19.176], [1.164, 5.442, 18.996], [4.756, 5.347, 21.235], [6.506, 2.944, 23.247], [6.506, 10.635, 23.192], [4.755, 9.342, 22.82], [4.392, 9.02, 16.458], [8.255, 2.625, 21.43], [3.004, 1.509, 21.721], [3.111, 7.842, 17.379], [1.254, 7.874, 21.429], [4.884, 10.277, 19.155], [10.004, 6.76, 21.721], [4.756, 4.093, 22.819], [5.624, 2.316, 13.347], [8.138, 1.421, 17.544], [0.758, 4.049, 15.348], [6.552, 9.623, 16.509], [2.817, 7.598, 15.122], [9.479, 2.086, 15.512], [1.11, 6.296, 14.735], [7.492, 2.857, 14.346], [1.708, 4.935, 11.367], [0.597, 5.783, 12.803], [6.84, 4.274, 18.856], [4.904, 4.918, 15.643], [6.64, 6.218, 12.867], [3.105, 2.154, 17.455], [4.682, 4.328, 12.973], [8.318, 6.854, 17.424]]}, "notes_on_the_results": {"known_limit": "Where our DFT code holds a lanthanide's 4f shell in the core, it uses pslibrary's PAW files with an added f projector. That projector was set by agreement with VASP, so a repeat in VASP isn't wholly independent. "}, "run_times": ["melt and quench of 2 cells with the learned potential PET-MAD, 64 runs (160 atoms): 2,062 to 4,887 s each on 4 vCPUs (AMD EPYC, Intel Xeon).", "r²SCAN relaxation in our DFT code, 120 runs (160 atoms): 135 to 909 s each on 16 vCPUs (AMD EPYC, Intel Xeon).", "HSE06 single point in our DFT code, 3 runs (160 atoms): 547 to 818 s each on 16 vCPUs (AMD EPYC)."]}